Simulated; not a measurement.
{"formula": "SbSI", "space_group": "Pnma", "property": "the elastic constants, and the bulk, shear and Young's moduli", "method": {"name": "small strains, starting from the crystal as relaxed in revPBE+D3", "program": "our DFT code", "run_in": "revPBE+D3", "as_run": ["Our DFT code strained the relaxed crystal, in revPBE+D3."], "by_quantity": ["bulk modulus: revPBE+D3, Hill's mean"], "in_general": "The cell is strained slightly along each independent direction, its atoms are relaxed, and the elastic constants are read from the stresses, in the ground state's own method and magnetic order. The moduli are Hill's means for a dense polycrystal at 0 K. They say how a perfect crystal gives at first, and nothing of when it yields or breaks. Our DFT code, VASP or ABINIT gives the forces and stresses, and our own scripts fit the constants to them. Outside our DFT code they also relax the atoms, and they correct VASP's stress for its cutoff.", "caveats": ["The moduli of chains, molecules or separate atoms can depend strongly on how dispersion forces are treated. In our tests on seven such crystals, rVV10 multiplied r²SCAN's bulk modulus by 1.0 to 2.1, most in a noble gas and least in those with hydrogen bonds."]}, "notes": ["Our DFT code strained the relaxed crystal, in revPBE+D3.", "The moduli of chains, molecules or separate atoms can depend strongly on how dispersion forces are treated. In our tests on seven such crystals, rVV10 multiplied r²SCAN's bulk modulus by 1.0 to 2.1, most in a noble gas and least in those with hydrogen bonds."], "structure": {"cell": {"a": 8.305, "b": 4.046, "c": 9.915}, "sites": [["Sb", "4c", 0.1336, 0.25, 0.1221], ["S", "4c", 0.3426, 0.25, 0.4467], ["I", "4c", 0.0033, 0.25, 0.6686]], "relaxed_in": "revPBE+D3", "starting_structure": "a measured one from the Crystallography Open Database"}, "values": {"bulk_modulus_in_GPa": 27, "shear_modulus_in_GPa": 17, "Young's_modulus_in_GPa": 42}, "notes_on_the_results": {"notes": ["Elastic constants in GPa (atoms relaxed under strains of about 1%, x along a and y in the plane of a and b): C₁₁ = 45.4, C₁₂ = 14.3, C₁₃ = 9.5, C₂₂ = 67.6, C₂₃ = 23.4, C₃₃ = 41.7, C₄₄ = 33.6, C₅₅ = 8.3, C₆₆ = 16.7.", "A polycrystal, by Hill's mean: bulk modulus 26.6 GPa, shear modulus 17.0 GPa, Young's modulus 42.0 GPa, Poisson's ratio 0.24."]}, "run_times": {"this_calculation": ["Our DFT code, revPBE+D3 relaxation in a fixed cell for the elastic constants, 6 runs (12 atoms, 60 k-points): from 12 s (6 steps) to 48 s (7 steps) on 16 vCPUs, summing to 2.5 min.", "Our DFT code, revPBE+D3 relaxation in a fixed cell for the elastic constants (12 atoms, 60 k-points, 4 steps): 54 s on 4 vCPUs (AMD EPYC).", "Together these used 43 vCPU-minutes."]}}